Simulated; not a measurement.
{"subject": "Diffusion of one Mo adatom at a close-packed step of Ta(110)", "series": ["Adatoms at a close-packed step of Ta(110), in which the adatom changes", "Mo adatoms at a close-packed step of metals' bcc (110) faces, in which the substrate's metal changes"], "substrate": "The cell has Ta₈₀ and one adatom, in 11.37 × 12.28 Å at 90°, and is 25.1 Å high. It was cut from the bcc crystal (a = 3.281 Å in PBEsol), with close-packed rows along x, and its lowest 40 atoms are held. The slab is the vicinal (5 4 1) face, whose straight steps have no kinks and lie only four or five rows apart. The clean slab was relaxed in each semilocal method, also from one random shake, which found nothing lower by over 0.02 eV. No other reconstruction was tried, whatever the real face does.", "method": {"PBEsol": "Plane-wave PAW in the DFT code, with a cutoff of 420 eV (the middle of a smooth one), 3 × 3 k-points centred on Γ, Gaussian smearing of 0.15 eV extrapolated to zero, and a dipole correction. Sites and saddles were run without spin, unless a test of each found a lower magnetic state. Each site and saddle is converged to 0.03 eV/Å on DFT's own forces, and each saddle's DFT curvature along its path is negative or nearly zero, unless a doubt says otherwise. Forces had an SCF tolerance of 1e-6 eV an atom, which is looser than the default. Each energy had the default, and the program's search for lower electronic states. In a magnetic slab that search keeps the order of the slab's moments.", "r²SCAN+rVV10": "Converged in the same way at its own lattice constant (+0.4%), with a cutoff of 450 eV. Its points began at PBEsol's, and it had no search of its own for other sites or paths.", "RPBE": "Converged in the same way at its own lattice constant (+1.8%), with a cutoff of 420 eV. Its points began at PBEsol's, and it had no search of its own for other sites or paths.", "search": "The learned potential PET-MAD-S v1.6.0, corrected to this case's 41 PBEsol points, proposed the structures. From 26 unlike places it found 4 sites and traced 3 paths between sites, and 2 exchanges with one surface atom, of which DFT followed the lowest if it came within about 0.6 eV of the hops. Every energy here is DFT's, but which sites a saddle joins, and the stability of each point in other directions, rest on that corrected potential.", "left_out": "The energies have no zero-point or thermal part, and no spin–orbit coupling. The cell is neutral, and the surface has no defects but those named."}, "known_errors": ["Against 5 measured barriers along steps, r²SCAN+rVV10's median error is 35% (0.27 eV), and against 10 measured Ehrlich–Schwoebel barriers it is 0.15 eV (120% of their mean size), with 0.68 eV the worst. PBEsol's are 39% and 136%, and RPBE's 30% and 98%. Always guessing the median measured value would err by 18% and 0.05 eV (44%), so both miss our marks. It was noticed afterwards that one measured descent probably counts from a trap at the step's brink. Counted so, r²SCAN+rVV10's median error falls to 0.10 eV (85%), which still misses. Real steps have kinks, at which descent can be easier. On flat faces, mostly of metals, r²SCAN+rVV10's barriers have a median error of 26% against 87 measurements, which misses our mark of 20%.", "Against 26 measured adsorption energies of metal atoms, nearly all on metals, r²SCAN+rVV10's median error is 26% (0.53 eV; always guessing the measured median gives 15%), and it binds too strongly in 21. That misses our mark of 10%.", "A harder search from other starts, begun on another potential, was made for 7 random cases of this sort (1 slower one had not ended, and may do worse). It changed none of 27 barriers by over 0.03 eV, and 1 more had a value in only one of the searches. Rearranged structures are only met by chance, and it met one over 0.1 eV below the usual search's lowest in none of those cases.", "In 4 random cases at steps, one more layer with a finer k-mesh and more vacuum changed barriers by a mean of 0.02 eV (4% of their mean size) and at most 0.05 eV, and adsorption energies by a mean of 0.01 eV (1% or less of their mean size) and at most 0.01 eV. It changed one case's Ehrlich–Schwoebel barriers by more, from +0.09 to -0.06 eV by a hop, and from -0.07 to -0.16 by exchange. Wider terraces weren't tried. "], "meanings": "An adsorption energy is from the clean slab and the free atom, and is negative where the atom binds. The terrace's hop runs along the step, between the first and second rows behind the edge's own. A barrier for descending counts from the lowest site at the brink, or from the terrace's if the brink has none. An Ehrlich–Schwoebel barrier is the descent's saddle less that of the terrace's hop. In an exchange the adatom takes the place of an atom of the edge, and pushes it out to the step's foot. Exchange on the terrace and along the foot isn't covered, though on some (100) faces it is the terrace's easier move.", "doubts": ["Some of these results are doubtful; see the notes after them."], "energies_eV": {"barrier for hopping on the terrace": {"PBEsol": 0.569, "r²SCAN+rVV10": 0.564, "RPBE": 0.556}, "barrier for hopping along the step's foot": {"PBEsol": 0.534, "r²SCAN+rVV10": 0.524, "RPBE": 0.517}, "barrier for descending by a hop": {"PBEsol": 2.111, "r²SCAN+rVV10": 2.169, "RPBE": 1.98}, "barrier for descending by exchange": {"PBEsol": 0.353, "r²SCAN+rVV10": 0.334, "RPBE": 0.407}, "adsorption energy at the step's foot": {"PBEsol": -6.799, "r²SCAN+rVV10": -5.798, "RPBE": -5.506}}, "agreement_between_methods": ["The barrier for hopping along the step's foot spans 0.017 eV among these 3 methods, or 3% of their mean size.", "The adsorption energy at the step's foot spans 1.293 eV among these 3 methods, or 21% of their mean size.", "Of descent by a hop and descent by exchange, descent by exchange is lower in PBEsol, r²SCAN+rVV10 and RPBE.", "They agree on the sign of each energy that more than one of them gives."], "rates_per_second": {"about": "At 25, 100, 250 and 400 °C, for crossing one copy of that saddle from the site that its barrier counts from, by transition-state theory with no tunnelling or recrossing. Every method takes PBEsol's prefactors, which treat the adatom alone, on a held slab, as a quantum harmonic oscillator. The prefactors haven't been checked against measurements, and an error of 0.1 eV in a barrier changes a rate 49-fold at 25 °C and 5.6-fold at 400 °C.", "hopping on the terrace": {"prefactor": "2.3e12, 2.3e12, 2.3e12, 2.3e12 (from vibrations of 2.2, 4.0 and 6.4 THz at the site, and 3.8 and 6.7 THz across the saddle)", "PBEsol": "5.5e2, 4.7e4, 7.5e6, 1.2e8", "r²SCAN+rVV10": "6.7e2, 5.5e4, 8.4e6, 1.4e8", "RPBE": "9.1e2, 7.0e4, 1.0e7, 1.6e8", "fastest_over_slowest": "1.7, 1.5, 1.3, 1.3"}, "hopping along the step's foot": {"prefactor": "2.1e12, 2.1e12, 2.1e12, 2.1e12 (from vibrations of 2.4, 3.1 and 6.2 THz at the site, and 3.5 and 6.3 THz across the saddle)", "PBEsol": "2.0e3, 1.3e5, 1.5e7, 2.1e8", "r²SCAN+rVV10": "2.9e3, 1.8e5, 1.9e7, 2.5e8", "RPBE": "3.8e3, 2.2e5, 2.2e7, 2.8e8", "fastest_over_slowest": "1.9, 1.7, 1.5, 1.3"}, "descending by a hop": {"prefactor": "2.8e12, 2.8e12, 2.8e12, 2.8e12 (from vibrations of 2.4, 4.1 and 6.6 THz at the site, and 3.7 and 6.2 THz across the saddle)", "PBEsol": "5.9e-24, 8.7e-17, 1.3e-8, 4.4e-4", "r²SCAN+rVV10": "6.2e-25, 1.4e-17, 3.6e-9, 1.6e-4", "RPBE": "9.7e-22, 5.1e-15, 2.4e-7, 4.2e-3", "fastest_over_slowest": "1.6e3, 3.6e2, 66, 26"}, "descending by exchange": {"prefactor": "2.3e12, 2.3e12, 2.3e12, 2.3e12 (assumed to be that for hopping on the terrace, so these rates may be tenfold off or more)", "PBEsol": "2.5e6, 3.9e7, 9.0e8, 5.2e9", "r²SCAN+rVV10": "5.1e6, 7.0e7, 1.4e9, 7.2e9", "RPBE": "3.0e5, 7.2e6, 2.7e8, 2.0e9", "fastest_over_slowest": "17, 9.7, 5, 3.5"}}, "sites_and_saddles_in_PBEsol": {"terrace site": {"nearest_neighbours_A": "1 Ta at 2.45, 1 Ta at 2.47, 1 Ta at 2.76, 1 Ta at 2.82", "distance_beyond_the_edge's_row_A": -3.92, "height_over_the_edge's_row_A": 1.78, "most_displaced_atom_of_the_slab": "Ta, by 0.18 Å", "adatom's_Bader_charge_e": -0.47, "adatom's_Hirshfeld_moment_muB": 0.0, "change_in_the_work_function_eV": -0.23, "atoms_around_the_adatom_A": "Mo 0.00 0.00 0.00; Ta 1.01 1.02 -1.98; Ta -0.97 -1.75 -1.45; Ta -1.85 0.98 -1.79; Ta 1.87 -1.65 -1.32; Ta 0.01 -0.76 -3.92"}, "saddle on the terrace": {"energy_over_the_terrace_site_eV": 0.569, "nearest_neighbours_A": "1 Ta at 2.40, 1 Ta at 2.41", "distance_beyond_the_edge's_row_A": -3.88, "height_over_the_edge's_row_A": 1.89, "most_displaced_atom_of_the_slab": "Ta, by 0.27 Å", "adatom's_Bader_charge_e": -0.37, "adatom's_Hirshfeld_moment_muB": 0.0, "change_in_the_work_function_eV": -0.22, "adatom's_rough_share_of_the_motion_along_the_path": 0.93, "atoms_around_the_adatom_A": "Mo 0.00 0.00 0.00; Ta -0.47 1.06 -2.10; Ta 0.53 -1.74 -1.58; Ta -2.26 -1.55 -1.45; Ta 2.31 0.91 -1.90; Ta -3.31 1.01 -2.00; Ta 3.37 -1.66 -1.51"}, "site at the brink": {"energy_over_the_terrace_site_eV": -0.187, "nearest_neighbours_A": "1 Ta at 2.36, 1 Ta at 2.49, 1 Ta at 2.78, 1 Ta at 2.80", "distance_beyond_the_edge's_row_A": -1.12, "height_over_the_edge's_row_A": 1.71, "most_displaced_atom_of_the_slab": "Ta, by 0.21 Å", "adatom's_Bader_charge_e": -0.46, "adatom's_Hirshfeld_moment_muB": 0.0, "change_in_the_work_function_eV": -0.17, "atoms_around_the_adatom_A": "Mo 0.00 0.00 0.00; Ta -0.86 -1.63 -1.48; Ta 1.00 1.15 -1.96; Ta 1.98 -1.40 -1.35; Ta -1.85 1.10 -1.78; Ta 0.05 -0.66 -3.89"}, "saddle of the descent by a hop": {"energy_over_the_terrace_site_eV": 1.924, "nearest_neighbours_A": "1 Ta at 2.32, 1 Ta at 2.34", "distance_beyond_the_edge's_row_A": 0.72, "height_over_the_edge's_row_A": 1.56, "most_displaced_atom_of_the_slab": "Ta, by 0.12 Å", "adatom's_Bader_charge_e": -0.21, "adatom's_Hirshfeld_moment_muB": 0.0, "change_in_the_work_function_eV": -0.18, "adatom's_rough_share_of_the_motion_along_the_path": 0.87, "atoms_around_the_adatom_A": "Mo 0.00 0.00 0.00; Ta 1.50 0.47 -1.71; Ta -1.51 0.43 -1.74; Ta 0.36 2.99 -2.02; Ta 0.35 -1.51 -3.36; Ta -0.48 1.22 -4.03"}, "saddle of the descent by exchange": {"energy_over_the_terrace_site_eV": 0.166, "nearest_neighbours_A": "1 Ta at 2.37, 1 Ta at 2.51, 1 Ta at 2.70", "distance_beyond_the_edge's_row_A": -0.72, "height_over_the_edge's_row_A": 0.9, "most_displaced_atom_of_the_slab": "Ta, by 1.47 Å, with its neighbours 1 Mo at 2.37, 1 Ta at 2.59, 1 Ta at 2.68, 1 Ta at 2.90 Å", "adatom's_Bader_charge_e": -0.6, "adatom's_Hirshfeld_moment_muB": 0.0, "change_in_the_work_function_eV": -0.14, "adatom's_rough_share_of_the_motion_along_the_path": 0.58, "atoms_around_the_adatom_A": "Mo 0.00 0.00 0.00; Ta 0.12 -2.30 -0.52; Ta -1.22 1.85 -1.17; Ta 1.72 1.76 -1.11; Ta 2.66 -0.92 -0.72; Ta 0.69 -0.15 -2.88; Ta -2.76 -0.88 -0.83; Ta -2.11 -0.01 -3.16; Ta -1.28 -2.78 -2.63"}, "site at the step's foot": {"nearest_neighbours_A": "1 Ta at 2.44, 1 Ta at 2.63, 1 Ta at 2.69, 1 Ta at 2.83", "distance_beyond_the_edge's_row_A": 2.49, "height_over_the_edge's_row_A": -0.26, "most_displaced_atom_of_the_slab": "Ta, by 0.18 Å", "adatom's_Bader_charge_e": -0.54, "adatom's_Hirshfeld_moment_muB": 0.0, "change_in_the_work_function_eV": 0.01, "atoms_around_the_adatom_A": "Mo 0.00 0.00 0.00; Ta 0.92 0.67 -2.16; Ta -0.88 2.47 -0.14; Ta -0.94 -2.01 -1.53; Ta -1.97 0.61 -1.93; Ta 1.91 2.36 -0.22; Ta 1.89 -1.98 -1.52; Ta -0.03 3.31 -2.58"}, "saddle along the step's foot": {"energy_over_the_terrace_site_eV": -0.709, "nearest_neighbours_A": "1 Ta at 2.39, 1 Ta at 2.57, 1 Ta at 2.62", "distance_beyond_the_edge's_row_A": 2.52, "height_over_the_edge's_row_A": -0.25, "most_displaced_atom_of_the_slab": "Ta, by 0.24 Å", "adatom's_Bader_charge_e": -0.49, "adatom's_Hirshfeld_moment_muB": 0.0, "change_in_the_work_function_eV": 0.01, "adatom's_rough_share_of_the_motion_along_the_path": 0.92, "atoms_around_the_adatom_A": "Mo 0.00 0.00 0.00; Ta -0.41 0.74 -2.24; Ta 0.63 2.49 -0.18; Ta 0.63 -1.99 -1.57; Ta 2.40 0.63 -1.93; Ta -2.18 -1.95 -1.52; Ta -2.16 2.52 -0.21; Ta -3.25 0.67 -1.99"}}, "clean_surface": {"work_function_eV": {"PBEsol": 4.48, "r²SCAN+rVV10": 4.53, "RPBE": 4.24}, "largest_Hirshfeld_moment_of_an_atom_muB": {"PBEsol": 0.0, "r²SCAN+rVV10": 0.38, "RPBE": 0.0}}, "free_atom": {"moment_muB": {"PBEsol": 6.0, "r²SCAN+rVV10": 6.0, "RPBE": 6.0}}, "notes_on_the_results": {"doubts": ["For the terrace site and saddle of the descent by exchange, the program warned in r²SCAN+rVV10 that it couldn't confirm the electronic state as the lowest.", "The clean slab is magnetic in r²SCAN+rVV10 (up to 0.38 μB on an atom), but not in PBEsol and RPBE. That magnetism may be an error of the functional, which its values then carry."]}, "run_times": ["r²SCAN+rVV10 relaxation of a bulk metal in the DFT code (1 atoms): 12 s on 8 vCPUs (AMD EPYC).", "r²SCAN+rVV10 relaxation of a clean slab (80 atoms): 391 s on one H100.", "PBEsol relaxation of a bulk metal in the DFT code (1 atoms): 8 s on 8 vCPUs (AMD EPYC).", "PBEsol relaxation of a clean slab, 2 runs (80 atoms): 20 to 40 s each on one H100.", "search for sites and paths on the learned potential PET-MAD-S v1.6.0 (81 atoms): 341 s on 8 vCPUs (AMD EPYC).", "PBEsol single points that steer the search in the DFT code, 6 runs (81 atoms): 24 to 34 s each on one H100.", "search for sites and paths on the learned potential PET-MAD-S v1.6.0, corrected to the DFT points so far, 3 runs (81 atoms): 127 to 300 s each on 8 vCPUs (Intel Xeon).", "PBEsol points that settle a minimum, and its search for lower states, in the DFT code, 3 runs (81 atoms): 44 to 64 s each on one H100.", "PBEsol points that settle a saddle, and its search for lower states, in the DFT code, 5 runs (81 atoms): 58 to 76 s each on one H100.", "PBEsol single point of a clean slab, with the search for lower states, in the DFT code (80 atoms): 34 s on one H100.", "PBEsol states of a free atom in the DFT code (1 atoms): 10 s on 8 vCPUs (AMD EPYC).", "PBEsol single points for the adatom's vibrations in the DFT code, 6 runs (81 atoms): 28 to 32 s each on one H100.", "r²SCAN+rVV10 single point of a clean slab, with the search for lower states, in the DFT code (80 atoms): 180 s on one H100.", "r²SCAN+rVV10 states of a free atom in the DFT code (1 atoms): 25 s on 8 vCPUs (AMD EPYC).", "r²SCAN+rVV10 points that settle a minimum, and its search for lower states, in the DFT code, 3 runs (81 atoms): 240 to 294 s each on one H100.", "r²SCAN+rVV10 points that settle a saddle, and its search for lower states, in the DFT code, 5 runs (81 atoms): 184 to 397 s each on one H100.", "RPBE relaxation of a bulk metal in the DFT code (1 atoms): 9 s on 8 vCPUs (AMD EPYC).", "RPBE relaxation of a clean slab, 2 runs (80 atoms): 24 to 44 s each on one H100.", "RPBE single point of a clean slab, with the search for lower states, in the DFT code (80 atoms): 39 s on one H100.", "RPBE states of a free atom in the DFT code (1 atoms): 9 s on 8 vCPUs (AMD EPYC).", "RPBE points that settle a minimum, and its search for lower states, in the DFT code, 3 runs (81 atoms): 56 to 91 s each on one H100.", "RPBE points that settle a saddle, and its search for lower states, in the DFT code, 5 runs (81 atoms): 55 to 79 s each on one H100."]}